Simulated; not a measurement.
{"formula": "CrP3O9", "space_group": "Cc", "property": "magnetic ordering temperature, exchange couplings and magnons", "method": {"name": "r²SCAN+U (U = 1 eV on Cr) fit to collinear orders' energies, with a classical Monte Carlo", "program": "The DFT code and UppASD 6.0.2", "known_error": "On oxides and fluorides with a U it was mostly too low, and came within a quarter of the measured ordering temperature for 7 of 9 in our first test but only 1 of 11 in a second, where it gave 0.1 to 2 times the measured one, and it was far too high for a ferromagnetic iodide."}, "notes": ["These values belong to the calculated collinear order, which may well not be the real one, and another order would have others.", "The couplings are from the energies of collinear orders, with the relaxed crystal held. 23 runs were made, in cells of up to 156 atoms. The k-meshes have 6 to 12 points.", "The model leaves out anisotropy, which can hold a collinear order against a small gain.", "The Curie–Weiss temperature is much rougher than an ordering temperature, and can have the wrong sign where couplings compete.", "A coupling's neighbours are the number of such pairs that an atom of its first site has, on average.", "With the same couplings, quantum spins S would have mean-field and Curie–Weiss temperatures (S + 1)/S times as large as these classical ones.", "With a U the couplings and magnons may still be too strong. Classical spins order too low, which can hide that in the temperature.", "An element's sites are numbered as they come in the structure.", "The remaining notes are on the crystal's structure and ground state.", "In our tests on oxides, the gap in r²SCAN with a U missed measured ones by 0.5 eV on average, and was about as often too wide as too narrow.", "r²SCAN+U can choose the wrong magnetic order, or give one to a crystal that really has none."], "caution": "Some of these results are doubtful; see the notes after them.", "structure": {"cell": {"a": 13.08, "b": 19.025, "c": 9.369, "beta": 126.97}, "sites": [["Cr", "4a", 0, 0.0794, 0], ["Cr", "4a", 0.0024, 0.4113, 0.0038], ["Cr", "4a", 0.4802, 0.2557, 0.9676], ["P", "4a", 0.1258, 0.1956, 0.3032], ["P", "4a", 0.128, 0.1362, 0.8104], ["P", "4a", 0.1434, 0.4735, 0.8365], ["P", "4a", 0.2245, 0.3537, 0.7101], ["P", "4a", 0.2514, 0.3149, 0.2553], ["P", "4a", 0.266, 0.9814, 0.2751], ["P", "4a", 0.3494, 0.1377, 0.6566], ["P", "4a", 0.3534, 0.1979, 0.1559], ["P", "4a", 0.3663, 0.4684, 0.6804], ["O", "4a", 0.0125, 0.2113, 0.299], ["O", "4a", 0.0252, 0.1098, 0.8206], ["O", "4a", 0.0451, 0.4658, 0.8678], ["O", "4a", 0.088, 0.1694, 0.6402], ["O", "4a", 0.0974, 0.1635, 0.1375], ["O", "4a", 0.1281, 0.3068, 0.5621], ["O", "4a", 0.1268, 0.4677, 0.2195], ["O", "4a", 0.1338, 0.3385, 0.0795], ["O", "4a", 0.1512, 0.4013, 0.7602], ["O", "4a", 0.1546, 0.0188, 0.1193], ["O", "4a", 0.2151, 0.2625, 0.3522], ["O", "4a", 0.2166, 0.1445, 0.4654], ["O", "4a", 0.2171, 0.1898, 0.9687], ["O", "4a", 0.2257, 0.0747, 0.8582], ["O", "4a", 0.2678, 0.4057, 0.6216], ["O", "4a", 0.2816, 0.4767, 0.0234], ["O", "4a", 0.3332, 0.0616, 0.7076], ["O", "4a", 0.3356, 0.2704, 0.2199], ["O", "4a", 0.3375, 0.3224, 0.8779], ["O", "4a", 0.3386, 0.3685, 0.3894], ["O", "4a", 0.3572, 0.1892, 0.7827], ["O", "4a", 0.3676, 0.0222, 0.435], ["O", "4a", 0.3749, 0.1412, 0.2804], ["O", "4a", 0.3999, 0.4976, 0.8514], ["O", "4a", 0.455, 0.2096, 0.1322], ["O", "4a", 0.4567, 0.1388, 0.6421], ["O", "4a", 0.4769, 0.4473, 0.6819]], "relaxed_in": "r²SCAN+U (U = 1 eV on Cr)", "starting_structure": "a measured one from the Crystallography Open Database"}, "values": {"curie_temperature_K": null, "mean_field_temperature_K": null, "curie_weiss_temperature_K": 3.6, "model_keeps_the_order": false, "magnon_bandwidth_meV": null, "mean_spins_with_what_they_induce_μB": {"Cr1": 3.0, "Cr2": 3.0, "Cr3": 3.0}, "chief_couplings": [{"pair": "Cr1–Cr2", "distance_Å": 5.25, "neighbours": 1, "J_meV": -0.15}, {"pair": "Cr1–Cr2", "distance_Å": 5.31, "neighbours": 1, "J_meV": -0.38}, {"pair": "Cr1–Cr2", "distance_Å": 7.27, "neighbours": 1, "J_meV": 0.02}, {"pair": "Cr3–Cr3", "distance_Å": 5.28, "neighbours": 2, "J_meV": -0.3}, {"pair": "Cr1–Cr3", "distance_Å": 5.52, "neighbours": 1, "J_meV": 0.44}, {"pair": "Cr1–Cr3", "distance_Å": 5.77, "neighbours": 1, "J_meV": 0.36}, {"pair": "Cr1–Cr3", "distance_Å": 6.16, "neighbours": 1, "J_meV": -0.02}, {"pair": "Cr2–Cr3", "distance_Å": 5.53, "neighbours": 1, "J_meV": 0.24}, {"pair": "Cr2–Cr3", "distance_Å": 5.8, "neighbours": 1, "J_meV": 0.32}, {"pair": "Cr2–Cr3", "distance_Å": 7.11, "neighbours": 1, "J_meV": 0.08}, {"pair": "Cr2–Cr3", "distance_Å": 7.26, "neighbours": 1, "J_meV": -0.03}, {"pair": "Cr1–Cr1", "distance_Å": 5.57, "neighbours": 2, "J_meV": 0.45}, {"pair": "Cr2–Cr2", "distance_Å": 5.77, "neighbours": 2, "J_meV": 0.36}]}, "ground_state": {"method": "r²SCAN+U", "program": "dft", "energy_above_hull_meV_per_atom": 0, "magnetic_order": "ferromagnetic", "kind_of_order_is_decided_in_this_method": false}, "notes_on_the_results": {"notes": ["They are fitted to E = −Σ J e·e over pairs of unit vectors, so a positive J favours parallel spins. There are 16 couplings, out to 7.3 Å, which take in those of longer bonds. Of the couplings, 3 are too small to tell from none, and taken as none. The fit has no separate term for one bond within that reach, at 7.29 Å, so its coupling is either missing or taken in by others. The fit misses the energies by 0.01 meV per spin, where those energies span 1.5 meV per spin.", "All of one atom's couplings add up to: Cr1 +1.20, Cr2 +0.83, Cr3 +0.80 meV.", "Cooled in UppASD, the model ends in another collinear order, 0.50 meV per spin below this order. That gain is 51.7% of the cooled state's energy. In that state the Cr3–Cr3 pairs at 5.28 Å that are parallel in this order have a mean cosine of −1.00, and the Cr1–Cr2 pairs at 5.31 Å that are parallel in this order have a mean cosine of −1.00.", "In a classical Monte Carlo (UppASD) the cooled state orders at 5.2 K, against 7.6 K in mean field. Since that state isn't the collinear order that was calculated, neither of its temperatures is given as a value.", "The remaining notes are on the crystal's structure and ground state.", "The magnetic order is undecided, since the lowest states are too close to rank with confidence.", "The gap depends on the order: in r²SCAN+U and on the same k-points, another state, with opposed spins and no net moment, has a gap that is 0.13 eV wider."]}, "run_times": {"this_property": ["r²SCAN+U single point, 23 runs (spin-polarised): from 33 s (78 atoms, 12 k-points) to 2.0 min (156 atoms, 8 k-points) on 16 vCPUs (AMD EPYC), summing to 22 min.", "UppASD, classical Heisenberg Monte Carlo temperature scan with the model's ground state (6 spins and 26 couplings per cell, supercells of some thousands of spins): 43 s on 16 vCPUs (AMD EPYC).", "Together these used 6.0 vCPU-hours."]}}